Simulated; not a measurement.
{"formula": "Li2ZrF6", "space_group": "P2_1/c", "property": "elastic stiffness", "method": {"name": "r²SCAN, from the stresses under strains of about 1% with the atoms relaxed, at 0 K", "program": "dft", "known_error": "In our tests of r²SCAN on semiconductors and insulators without moments, the bulk modulus was typically 6% from the measured one (167 crystals), and the shear modulus 4%, mostly too high (57)."}, "notes": ["The constants are the independent ones, in Voigt's notation, with x along a and y in the plane of a and b.", "The first three moduli are a polycrystal's, as Hill's means of Reuss's and Voigt's bounds, and they give the sound speeds and the Debye temperature. The hydrostatic bulk modulus is a single crystal's, in the limit of zero pressure. The minimum conductivity is Cahill's estimate of what vibrations alone would carry in the same solid fully disordered, at high temperature, and isn't the crystal's.", "An elastically stable crystal can still have unstable vibrations.", "The remaining notes are on the crystal's structure and ground state.", "The measured crystal that matches it was made under high pressure, and may be only metastable at normal pressure.", "The gap of a halide in r²SCAN is typically 25 to 35% too narrow, by our tests."], "structure": {"cell": {"a": 7.444, "b": 4.904, "c": 10.898, "beta": 107.04}, "sites": [["Li", "4e", 0.0369, 0.0339, 0.1601], ["Li", "4e", 0.4078, 0.0021, 0.8057], ["Zr", "4e", 0.2547, 0.0115, 0.5015], ["F", "4e", 0.0454, 0.7292, 0.0428], ["F", "4e", 0.1024, 0.6343, 0.8237], ["F", "4e", 0.2472, 0.1388, 0.902], ["F", "4e", 0.249, 0.2582, 0.1546], ["F", "4e", 0.3993, 0.7296, 0.1541], ["F", "4e", 0.4549, 0.686, 0.9259]], "relaxed_in": "r²SCAN", "starting_structure": "a measured one from the Crystallography Open Database"}, "values": {"bulk_modulus_GPa": 66.4, "shear_modulus_GPa": 30.2, "young_modulus_GPa": 78.8, "poisson_ratio": 0.3, "elastically_stable": true, "elastic_constants_GPa": {"C11": 139, "C12": 53.2, "C13": 46.5, "C22": 98.9, "C23": 29.4, "C33": 115, "C44": 23.6, "C55": 32.1, "C66": 25.3, "C15": -6.9, "C25": 2.1, "C35": 2.0, "C46": 1.0}, "density_g_per_cm3": 3.83, "hydrostatic_bulk_modulus_GPa": 64.9, "bulk_modulus_bounds_GPa": [64.9, 67.9], "shear_modulus_bounds_GPa": [29.3, 31.1], "universal_anisotropy_index": 0.36, "bulk_over_shear_modulus": 2.2, "young_moduli_along_x_y_z_GPa": [99.3, 76.6, 97.6], "linear_compressibilities_along_x_y_z_per_TPa": [2.53, 7.01, 5.87], "longitudinal_sound_speed_km_per_s": 5.28, "transverse_sound_speed_km_per_s": 2.81, "mean_sound_speed_km_per_s": 3.14, "debye_temperature_K": 426, "minimum_lattice_thermal_conductivity_W_per_m_K": 1.3}, "ground_state": {"method": "r²SCAN", "program": "dft", "energy_above_hull_meV_per_atom": 0, "magnetic_order": "none"}, "run_times": {"this_property": ["r²SCAN relaxation in a fixed cell for the elastic constants, 9 runs (36 atoms, 50 k-points): from 14 s (2 steps) to 66 s (5 steps) on 16 vCPUs (Intel Xeon), summing to 5.6 min."]}}